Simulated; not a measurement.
{"what": "The least recoil energy that knocks O off a surface, as in sputtering and in the ion step of plasma atomic layer etching", "surface": "bare tetragonal SrTiO₃(001), SrO-ended", "kick": "It's given to the O atom, along the outward normal.", "series": "Other records change the material, its ending, the modifier, its coverage, the kicked atoms or the angle.", "method": "Born–Oppenheimer molecular dynamics in plane-wave PAW DFT, with r²SCAN in VASP, a cutoff of 400 eV and no dipole correction. It has Γ alone, Gaussian smearing of 0.08 eV, whose free energy it follows, and the PAW files O, Sr_sv and Ti_pv.", "search": "The kicked atoms are given one common velocity, and the rest start still, at 0 K. Velocity Verlet moves them on VASP's forces, with no thermostat and a time step that keeps each move under about 0.1 Å. As bonds stretch, the electrons are solved again from spin-polarised starts, and a lower state is taken. A trial near the threshold then goes back to about where that state became the lower. The energy that it still gains is added to the outward motion of the kicked atoms and their ligands. A trial ends once the leading atom has turned back, or has come clear, with whatever it carries, by 2.5 Å more than the covalent radii's sum and at least 4 Å, or by 0.8 Å less once it's over the whole slab and pulled by under 0.2 eV/Å. One that does neither in 1.6 ps or 700 steps, or that nears the slab's next image, counts as not leaving. One that is clear counts as leaving if it has energy to spare. That is its kinetic energy along the normal, less the binding that remains and the numerical drift of the total energy, of which a hot molecule, or one with atoms that weren't kicked, is charged only its rise's share. The binding comes from the slab and the fragment calculated apart, each neutral and as it stands. Kicks are tried until one that takes it off and one that doesn't lie within 6%. That assumes that a stronger kick never does less, which can fail where the atom runs into others or can take them with it.", "limits": "This is one site and one direction, and counts only the first flight. What leaves is taken to be neutral, and the electrons stay in their lowest state that was found. Their total spin is free to change, which a real flight may be too quick for, and would then cost more. There are no vibrations, which would spread the threshold, and no spin–orbit coupling, which would lower it for a heavy open-shell atom. It isn't the ion energy at which sputtering begins, since an ion passes on only part of its energy, and that has to be turned outwards.", "check_against_measurements": "Three thresholds in r²SCAN were checked against electron-beam damage. A threshold's largest part is the energy to free an atom, which was checked by 24 elements' cohesive energies, without zero-point or spin–orbit terms. In r²SCAN those are a mean of 0.36 eV (6%) off, and the differences between elements 0.51 eV (25%), of which 94% have the right sign. The three thresholds meet the marks that were set beforehand, and those differences miss theirs, of 20%. Neither check has a surface of this sort, so it's unchecked.", "slab": "Sr₂₄Ti₁₆O₅₆, over 121 Å². The slab was cut from the bulk crystal, with 5 planes, of which the lowest 2 are held. Its back is bare and relaxed. This slab is the plain cut of the crystal's low-temperature form, and leaves out any reconstruction of the real face. Its lattice is r²SCAN+rVV10's, from our DFT code. Its free atoms were relaxed in r²SCAN in VASP, to a largest force of 0.03 eV/Å.", "threshold_in_r²SCAN": {"no_threshold": "The search was stopped unfinished, for want of computing time. A kick of 15.26 eV took the O off, as O. One of 14.22 eV didn't."}, "doubts": ["Some of these results are doubtful; see the notes after them."], "the_kicked_atoms": {"about": "In r²SCAN, before the kick. Bonds are judged by distance, up to 1.25 times the covalent radii's sum, but none is counted between a compound's cations, and only one for an H on a non-metal. Bader's charges scatter by about 0.1 e between like atoms.", "kicked_mass_Da": 16.0, "depth_of_the_O_under_the_highest_atom_Å": 1.97, "bonds_to_the_rest_Å": {"O–Sr": [2.56, 2.7, 2.71, 2.84], "O–Ti": [1.95, 1.95]}, "in_the_way": "Going straight, a kicked O would pass 1.85 Å from Sr 81. They're 2.56 Å apart at rest, and their covalent radii sum to 2.61. So it probably has to squeeze past, and the threshold may not be a measure of its bonds alone.", "Bader_charges_e": {"the_kicked_O": -1.31, "mean_of_the_atoms_that_hold_it": {"Sr": 1.62, "Ti": 2.23}}, "the_slab's_gap_on_these_k_points_eV": 2.38}, "frozen_removal_energy": {"about": "The energy to take the kicked atoms far away with every atom frozen, theirs and the slab's, as single points on the r²SCAN structure. The slab and the free atoms are each neutral, and each the lowest that a few starting spins led to. The other methods start from r²SCAN's electronic states, and only rVV10 has long-range dispersion. Nothing relaxes, so it's more than a desorption energy.", "eV": {"r²SCAN": 9.07, "r²SCAN+rVV10": 9.23, "PBEsol": 9.21, "RPBE": 8.06, "HSE06": 8.72}, "the_methods": "agree that it costs energy", "spread_eV": 1.17, "spread_%_of_r²SCAN's": 12.9, "moments_in_r²SCAN_μB": {"free O": 2, "the slab that is left": 1.93}}, "trials_in_r²SCAN": [{"kick_eV": 13.0, "outcome": "the O turned back", "after_fs": 238, "steps_calculated": 102, "highest_rise_Å": 4.04, "gained_by_changes_of_spin_state_eV": 0.04, "drift_of_the_total_energy_%_of_the_kick": 0.7}, {"kick_eV": 14.22, "outcome": "the O turned back", "after_fs": 190, "steps_calculated": 96, "highest_rise_Å": 6.09, "gained_by_changes_of_spin_state_eV": 0.01, "drift_of_the_total_energy_%_of_the_kick": 0.8}, {"kick_eV": 15.26, "outcome": "O leaves", "after_fs": 94, "steps_calculated": 78, "highest_rise_Å": 6.78, "kinetic_energy_along_the_normal_eV": 2.01, "binding_that_remains_eV": 1.65, "spare_eV": 0.21, "gained_by_changes_of_spin_state_eV": 0.01, "drift_of_the_total_energy_%_of_the_kick": 1.0}, {"kick_eV": 16.25, "outcome": "O leaves", "after_fs": 71, "steps_calculated": 76, "highest_rise_Å": 6.62, "kinetic_energy_along_the_normal_eV": 4.96, "binding_that_remains_eV": 1.5, "spare_eV": 3.44, "gained_by_changes_of_spin_state_eV": 0.02, "drift_of_the_total_energy_%_of_the_kick": 0.1}], "the_slowest_flight_that_left": {"about": "In r²SCAN, after the kick of 15.26 eV. The rise, the kinetic energy and the pull are along the normal, for the centre of mass of the kicked atoms with any ligands that hung on them, less any that have broken away. Their moment is that within the PAW spheres, which hold only part of it.", "columns": ["fs", "rise_Å", "kinetic_energy_eV", "the_cell's_potential_energy_eV", "pull_back_eV_per_Å", "moment_μB"], "rows": [[4.01, 0.54, 14.21, 1.07, 4.1, 0.0], [8.34, 1.07, 10.81, 4.33, 8.42, 0.0], [12.61, 1.51, 7.02, 7.34, 7.41, 0.0], [18.9, 2.04, 5.25, 7.62, 0.81, 0.42], [25.67, 2.58, 5.29, 6.47, -0.17, 0.38], [31.31, 3.03, 5.13, 6.41, 0.8, 0.54], [38.33, 3.56, 4.56, 7.23, 1.19, 0.77], [44.55, 4.01, 3.97, 8.02, 1.37, 0.79], [52.67, 4.54, 3.27, 8.84, 1.2, 0.81], [61.6, 5.08, 2.75, 9.29, 0.73, 0.9], [69.57, 5.53, 2.49, 9.71, 0.46, 0.98], [79.61, 6.06, 2.27, 9.98, 0.4, 0.99], [88.32, 6.51, 2.1, 10.0, 0.36, 0.99]], "hardest_pull_eV_per_Å": 9.03, "at_a_rise_of_Å": 1.25, "as_O_comes_clear": {"angle_from_the_normal_deg": 4, "kinetic_energy_of_its_sideways_motion_eV": 0.01, "kinetic_energy_of_the_slab_eV": 3.18, "largest_move_of_an_atom_of_the_slab_Å": 0.82}}, "tests_of_the_method": {"The frozen removal energy in r²SCAN on a shifted 2×2 mesh": {"eV": 9.28, "difference_eV": 0.21, "difference_%": 2.3}}, "structure": {"about": "In Å, with atoms counted from 0.", "cell": [[11.005, 0.0, 0.0], [0.0, 11.005, 0.0], [0.0, 0.0, 21.8]], "symbols": ["Sr", "Sr", "Sr", "Sr", "Sr", "Sr", "Sr", "Sr", "O", "O", "O", "O", "O", "O", "O", "O", "Ti", "Ti", "Ti", "Ti", "Ti", "Ti", "Ti", "Ti", "O", "O", "O", "O", "O", "O", "O", "O", "O", "O", "O", "O", "O", "O", "O", "O", "Sr", "Sr", "Sr", "Sr", "Sr", "Sr", "Sr", "Sr", "O", "O", "O", "O", "O", "O", "O", "O", "Ti", "Ti", "Ti", "Ti", "Ti", "Ti", "Ti", "Ti", "O", "O", "O", "O", "O", "O", "O", "O", "O", "O", "O", "O", "O", "O", "O", "O", "Sr", "Sr", "Sr", "Sr", "Sr", "Sr", "Sr", "Sr", "O", "O", "O", "O", "O", "O", "O", "O"], "positions": [[2.751, 0.002, 2.193], [2.751, 5.505, 2.193], [8.253, 0.002, 2.193], [8.253, 5.505, 2.193], [11.001, 2.754, 2.193], [11.001, 8.256, 2.193], [5.499, 2.754, 2.193], [5.499, 8.256, 2.193], [10.998, 0.001, 2.0], [10.998, 5.503, 2.0], [5.495, 0.001, 2.0], [5.495, 5.503, 2.0], [2.754, 2.752, 2.0], [2.754, 8.255, 2.0], [8.256, 2.752, 2.0], [8.256, 8.255, 2.0], [2.749, 2.753, 3.918], [2.749, 8.256, 3.918], [8.252, 2.753, 3.918], [8.252, 8.256, 3.918], [11.003, 0.002, 3.918], [11.003, 5.505, 3.918], [5.501, 0.002, 3.918], [5.501, 5.505, 3.918], [1.31, 1.441, 3.95], [1.31, 6.943, 3.95], [6.812, 1.441, 3.95], [6.812, 6.943, 3.95], [4.188, 4.064, 3.958], [4.188, 9.567, 3.958], [9.69, 4.064, 3.958], [9.69, 9.567, 3.958], [4.061, 1.313, 3.957], [4.061, 6.816, 3.957], [9.564, 1.313, 3.957], [9.564, 6.816, 3.957], [1.437, 4.192, 3.951], [1.437, 9.694, 3.951], [6.939, 4.192, 3.951], [6.939, 9.694, 3.951], [11.002, 2.754, 5.935], [11.002, 8.256, 5.935], [5.5, 2.754, 5.935], [5.5, 8.256, 5.935], [2.749, 0.002, 5.935], [2.749, 5.504, 5.935], [8.251, 0.002, 5.935], [8.251, 5.505, 5.935], [2.746, 2.752, 5.934], [2.746, 8.254, 5.934], [8.248, 2.752, 5.934], [8.248, 8.254, 5.934], [0.003, 0.001, 5.934], [0.004, 5.504, 5.934], [5.505, 0.001, 5.934], [5.506, 5.504, 5.934], [10.999, 0.009, 7.945], [10.999, 5.511, 7.945], [5.497, 0.009, 7.945], [5.497, 5.511, 7.945], [2.744, 2.759, 7.944], [2.744, 8.262, 7.944], [8.247, 2.759, 7.944], [8.247, 8.262, 7.944], [4.057, 4.196, 7.908], [4.057, 9.698, 7.909], [9.56, 4.196, 7.908], [9.56, 9.698, 7.908], [1.448, 1.303, 7.913], [1.448, 6.805, 7.913], [6.95, 1.303, 7.913], [6.95, 6.805, 7.913], [1.303, 4.056, 7.912], [1.303, 9.558, 7.912], [6.806, 4.056, 7.912], [6.805, 9.558, 7.912], [4.196, 1.446, 7.909], [4.196, 6.948, 7.909], [9.699, 1.446, 7.909], [9.699, 6.949, 7.908], [2.75, 0.002, 9.684], [2.75, 5.505, 9.684], [8.252, 0.002, 9.684], [8.252, 5.505, 9.684], [11.0, 2.755, 9.684], [11.001, 8.257, 9.684], [5.498, 2.754, 9.684], [5.498, 8.257, 9.684], [11.001, 0.0, 9.874], [11.001, 5.503, 9.874], [5.499, 0.001, 9.874], [5.499, 5.503, 9.874], [2.752, 2.752, 9.872], [2.752, 8.254, 9.872], [8.255, 2.752, 9.872], [8.255, 8.254, 9.872]], "held_atoms": [0, 1, 2, 3, 4, 5, 6, 7, 8, 9, 10, 11, 12, 13, 14, 15, 16, 17, 18, 19, 20, 21, 22, 23, 24, 25, 26, 27, 28, 29, 30, 31, 32, 33, 34, 35, 36, 37, 38, 39], "kicked_atoms": [64], "direction_of_the_kick": [0, 0, 1], "moves_of_over_0.2_Å_by_the_end_of_the_trial_at_15.26_eV": {"O 51": [0.19, 0.22, -0.05], "O 52": [-0.22, -0.19, -0.05], "Ti 59": [0.17, 0.13, 0.03], "Ti 60": [-0.14, -0.17, 0.03], "O 64": [-0.02, -0.01, 6.78], "O 68": [-0.11, -0.02, -0.38], "O 69": [-0.17, 0.17, 0.0], "O 71": [0.02, 0.11, -0.38], "O 72": [0.23, 0.22, 0.29], "O 74": [-0.08, -0.07, 0.27], "O 76": [0.07, 0.09, 0.27], "O 77": [-0.21, -0.23, 0.3], "Sr 80": [0.0, -0.22, 0.14], "Sr 81": [-0.45, 0.45, 0.5], "Sr 83": [0.21, 0.0, 0.13], "Sr 84": [-0.2, 0.04, 0.13], "Sr 86": [0.47, -0.47, 0.47], "Sr 87": [-0.04, 0.2, 0.13], "O 89": [-0.12, 0.16, 0.05], "O 91": [0.43, 0.39, -0.08], "O 92": [-0.39, -0.43, -0.08], "O 93": [-0.16, 0.13, 0.05]}}, "notes_on_the_results": {"doubts": ["At 15.2 eV: The electrons didn't converge after 93 fs of a trajectory.", "At 15.23 eV: The electrons didn't converge after 93 fs of a trajectory."]}, "run_times": ["r²SCAN relaxation in VASP (96 atoms): 796 s on 16 vCPUs (AMD EPYC).", "single point in VASP (r²SCAN), 6 runs (95 to 96 atoms): 148 to 2,505 s each on 16 vCPUs (AMD EPYC, Intel Xeon).", "single points of a free atom or molecule in VASP, in several spin states (r²SCAN) (1 atoms): 37 s on 16 vCPUs (AMD EPYC).", "a leg of a r²SCAN trajectory in VASP, 37 runs (96 atoms): 1,679 to 9,221 s each on 16 vCPUs (AMD EPYC, Intel Xeon).", "a leg of a trajectory in VASP, with no result, 2 runs: 4,447 to 5,138 s each on 16 vCPUs (AMD EPYC, Intel Xeon).", "single points in VASP (r²SCAN, r²SCAN+rVV10, PBEsol, RPBE), 2 runs (95 to 96 atoms): 307 to 1,152 s each on 16 vCPUs (AMD EPYC).", "single points of a free atom or molecule in VASP, in several spin states (r²SCAN, r²SCAN+rVV10, PBEsol, RPBE) (1 atoms): 45 s on 16 vCPUs (AMD EPYC).", "r²SCAN single point in VASP, with Bader's charges by critic2 (96 atoms): 266 s on 16 vCPUs (AMD EPYC).", "single points in VASP (r²SCAN, HSE06), 2 runs (95 to 96 atoms): 1,091 to 1,756 s each on 16 vCPUs (AMD EPYC, Intel Xeon).", "single points of a free atom or molecule in VASP, in several spin states (r²SCAN, HSE06) (1 atoms): 55 s on 16 vCPUs (AMD EPYC)."]}